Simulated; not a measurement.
{"formula": "BaCa3Se4", "space_group": "P6_3/mmc", "property": "band gap", "method": {"name": "HSE06, without phonons or spin–orbit coupling, but for the values that name the coupling", "program": "dft", "known_error": "In our tests on 150 semiconductors to which it gave 1 to 4 eV, HSE06 missed the measured gap by 0.3 eV on average, and was up to about 1 eV too narrow in ionic ones."}, "notes": ["In our tests on 16 gaps under 4 eV, HSE06 with the coupling was 0.2 eV narrower than measured on average, and it can be 1 eV narrower in an ionic crystal."], "values": {"band_gap_eV": 2.7, "gap_type": "indirect", "valence_top_at": "Γ", "conduction_bottom_at": "M", "least_direct_gap_eV": 3.53, "least_direct_gap_at": "Γ", "band_gap_with_spin_orbit_eV": 2.63}, "structure": {"cell": {"a": 4.267, "c": 28.421}, "sites": [["Ba", "2c", "1/3", "2/3", 0.25], ["Ca", "2a", 0, 0, 0], ["Ca", "4f", "1/3", "2/3", 0.6181], ["Se", "4e", 0, 0, 0.1768], ["Se", "4f", "1/3", "2/3", 0.0591]], "relaxed_in": "r²SCAN+rVV10", "starting_structure": "a calculated one from the Alexandria database"}, "ground_state": {"method": "r²SCAN+rVV10", "program": "dft", "energy_above_hull_meV_per_atom": 37, "band_gap_eV": 2.18, "magnetic_order": "none"}, "notes_on_the_results": {"notes": ["The gap with spin–orbit coupling is HSE06's, less the 0.07 eV that the coupling takes from the gap in r²SCAN on this structure."]}, "run_times": {"this_property": ["HSE06 single point with band energies (16 atoms, 27 k-points, bands at 3 k-points): 49 s on 16 vCPUs (AMD EPYC).", "r²SCAN single point, 2 runs (16 atoms): 11 s (27 k-points) and 31 s (162 k-points) on 4 vCPUs (AMD EPYC).", "r²SCAN single point with band energies (16 atoms, 27 k-points, bands at 33 k-points): 11 s on 16 vCPUs (AMD EPYC).", "r²SCAN single point with band energies (16 atoms, 27 k-points, bands at 8 k-points): 13 s on 4 vCPUs (AMD EPYC).", "r²SCAN+SOC single point with band energies (16 atoms, 27 k-points, with a search for the band edges over many further k-points): 28 s on 16 vCPUs (AMD EPYC).", "Together these used 27 vCPU-minutes.", "Of these, the runs added for a study of the band edges with spin–orbit coupling (methods run: r²SCAN, r²SCAN+SOC) used 14 vCPU-minutes.", "A calculation may also rest on runs that weren't added for it."]}}